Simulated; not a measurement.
{"formula": "Tl2O", "space_group": "R-3m", "property": "effective masses", "method": {"name": "r²SCAN+rVV10 without spin–orbit coupling or phonons, as the bare bands' conductivity masses, averaged over each edge's carriers at 300 K", "program": "The DFT code and BoltzTraP2 26.3.1", "known_error": "In our tests against HSE06 with spin–orbit coupling, r²SCAN's mean masses were 8% off for the electrons of 12 semiconductors and 13% off for the holes of nine, which were mostly too light."}, "notes": ["A carrier's mass is the harmonic mean over directions.", "The distance to the next band is the least at one k-point, among the states within 0.1 eV of the edge.", "Spin–orbit coupling on its heavy atoms can change the masses markedly.", "Coordinates of k are in the reciprocal axes of the conventional cell.", "The remaining notes are on the crystal's structure and ground state.", "With spin–orbit coupling a gap in r²SCAN+rVV10 is usually too narrow, so it needn't be nearer the real one than the gap without."], "caution": "The crystal's structure or ground state is in some doubt; see the notes after the results.", "values": {"electron_mass_mₑ": 0.18, "electron_masses_by_direction_mₑ": {"in the ab plane": 0.16, "along c": 0.26}, "electron_density_of_states_mass_mₑ": 0.8, "effective_density_of_conduction_states_at_300_K_per_cm3": 1.8e+19, "conduction_bottom_at": "zone-boundary point k = (0.5, 0, 0.5)", "distance_to_the_next_conduction_band_eV": 0.18, "hole_mass_mₑ": 0.4, "hole_masses_by_direction_mₑ": {"in the ab plane": 0.53, "along c": 0.27}, "hole_density_of_states_mass_mₑ": 3.9, "effective_density_of_valence_states_at_300_K_per_cm3": 1.9e+20, "valence_top_at": "near k = (0.04, 0.42, 0.93)", "distance_to_the_next_valence_band_eV": 0.75}, "structure": {"cell": {"a": 3.504, "c": 38.273}, "sites": [["Tl", "6c", 0, 0, 0.1225], ["Tl", "6c", 0, 0, 0.2897], ["O", "6c", 0, 0, 0.4165]], "relaxed_in": "r²SCAN+rVV10", "starting_structure": "a calculated one from the Materials Project"}, "ground_state": {"method": "r²SCAN+rVV10", "program": "dft", "energy_above_hull_meV_per_atom": 0, "magnetic_order": "none"}, "notes_on_the_results": {"notes": ["The valence band comes within 0.02 eV of its top at a point near k = (0.07, 0.4, 0.98) too.", "The remaining notes are on the crystal's structure and ground state.", "The crystal's relaxation began in space group C2/m with 6 atoms in the primitive cell, and ended within 0.03 Å of the higher symmetry of space group R-3m.", "At its size, the gap in r²SCAN+rVV10 is typically 20 to 40% too narrow, by our tests, and can be under half the real one."]}, "run_times": {"this_property": ["r²SCAN+rVV10 single point with band energies, 2 runs (6 atoms, 162 k-points): 8 s (bands at 2 k-points) and 13 s (bands at 107 k-points) on 4 vCPUs (AMD EPYC).", "r²SCAN+rVV10 single point with band energies, 4 runs (6 atoms, 162 k-points): from 8 s (bands at 267 k-points) to 11 s (bands at 320 k-points) on 16 vCPUs (AMD EPYC), summing to 36 s.", "BoltzTraP2, band interpolation and Boltzmann transport (6 atoms, 4 bands, 603 irreducible k-points): 7 s on 4 vCPUs (AMD EPYC).", "Together these used 11 vCPU-minutes."]}}